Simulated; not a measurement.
{"series": "Loss of H from SbHZ2 as a radical, in the gas", "what_changes": "the ligand Z, which stays", "about": "These values are gathered from the members' own records, and the series may have further members that aren't given here. A pair of members is compared in the methods that have both. The methods disagree on it if two put it in opposite orders, each by more than any stated margin, and it's otherwise too close to tell if one is within that margin. Signs are counted likewise. A percentage is null where the mean size is within the margin. Agreement between methods doesn't show that they're right.", "quantities": [{"quantity": "the reaction's enthalpy at 298 K, in kJ/mol", "methods_and_checks": ["Single points, in Gaussian bases, on PBE0-D3(BJ) structures, with shared vibrational and spin–orbit terms. CCSD(T) is in a triple-zeta basis, with MP2's correction to quadruple zeta. A member may never have been made. The check that follows covers only the members that are marked as within it. On 36 measured main-group bond enthalpies (nearly all to H, halogens or alkyls, and none of them to Ga or In), ωB97M-V is off by a mean of 10 kJ/mol (3.1%), and passes the marks that were set beforehand."], "members": [{"member": "SbH3 (Z = H)", "note": "It's within the check.", "ωB97M-V": 274.9, "PBE0-D3(BJ)": 269.1, "r²SCAN-D4": 270.4, "ωB97M(2)": 278.4, "CCSD(T)": 277.3}, {"member": "SbHMe2 (Z = Me)", "note": "It's within the check.", "ωB97M-V": 276.2, "PBE0-D3(BJ)": 269.0, "r²SCAN-D4": 270.6, "ωB97M(2)": 279.9, "CCSD(T)": 278.8}, {"member": "SbHCl2 (Z = Cl)", "note": "It's within the check.", "ωB97M-V": 255.2, "PBE0-D3(BJ)": 248.2, "r²SCAN-D4": 249.9, "ωB97M(2)": 258.6, "CCSD(T)": 258.8}], "agreement": {"margin": 4.0, "all methods": {"on_each_member's_sign": {"agree": 3, "disagree": 0}, "on_each_pair's_order": {"agree": 2, "disagree": 0, "too_close_to_tell": 1}}, "PBE0-D3(BJ) against ωB97M-V": {"on_each_member's_sign": {"agree": 3, "disagree": 0}, "on_each_pair's_order": {"agree": 2, "disagree": 0, "too_close_to_tell": 1}, "mean_difference": -6.67, "mean_absolute_difference_as_percent_of_the_mean_size": 2.5, "mean_absolute_difference_in_changes_between_members_as_percent_of_their_mean_size": 6.7}, "r²SCAN-D4 against ωB97M-V": {"on_each_member's_sign": {"agree": 3, "disagree": 0}, "on_each_pair's_order": {"agree": 2, "disagree": 0, "too_close_to_tell": 1}, "mean_difference": -5.13, "mean_absolute_difference_as_percent_of_the_mean_size": 1.9, "mean_absolute_difference_in_changes_between_members_as_percent_of_their_mean_size": 5.2}, "ωB97M(2) against ωB97M-V": {"on_each_member's_sign": {"agree": 3, "disagree": 0}, "on_each_pair's_order": {"agree": 2, "disagree": 0, "too_close_to_tell": 1}, "mean_difference": 3.53, "mean_absolute_difference_as_percent_of_the_mean_size": 1.3, "mean_absolute_difference_in_changes_between_members_as_percent_of_their_mean_size": 1.4}, "CCSD(T) against ωB97M-V": {"on_each_member's_sign": {"agree": 3, "disagree": 0}, "on_each_pair's_order": {"agree": 2, "disagree": 0, "too_close_to_tell": 1}, "mean_difference": 2.87, "mean_absolute_difference_as_percent_of_the_mean_size": 1.1, "mean_absolute_difference_in_changes_between_members_as_percent_of_their_mean_size": 5.7}}}, {"quantity": "the length of the bond that breaks, in Å", "methods_and_checks": ["Relaxed in PBE0-D3(BJ), in the DFT code. On 33 measured gas-phase bond lengths, PBE0-D3(BJ) is off by a mean of 0.009 Å (0.5%), and passes the marks that were set beforehand."], "members": [{"member": "SbH3 (Z = H)", "PBE0-D3(BJ)": 1.708}, {"member": "SbHMe2 (Z = Me)", "PBE0-D3(BJ)": 1.716}, {"member": "SbHCl2 (Z = Cl)", "PBE0-D3(BJ)": 1.717}]}]}